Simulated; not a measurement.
{"formula": "Rb2CeCl8", "space_group": "C2/m", "property": "band gap under pressure", "method": {"name": "r²SCAN+rVV10, from cells of slightly less and more volume with the shape and atoms relaxed, at 0 K", "program": "dft", "known_error": "In our tests of r²SCAN on nine mostly stiff crystals without moments, the gap's dE/d ln V was on average 1.0 eV from the measured one and its dE/dP 7 meV per GPa, though a soft crystal's error per GPa can be many times that."}, "notes": ["The remaining notes are on the crystal's structure and ground state.", "The gap of a halide in r²SCAN+rVV10 is typically 25 to 35% too narrow, by our tests."], "caution": "Some of these results are doubtful; see the notes after them.", "values": {"gap_slope_with_pressure_meV_per_GPa": -178, "gap_slope_with_log_volume_eV": 1.13, "least_direct_gap_slope_with_log_volume_eV": 1.1, "hydrostatic_bulk_modulus_GPa": 6.3}, "structure": {"cell": {"a": 10.148, "b": 9.109, "c": 8.286, "beta": 111.77}, "sites": [["Rb", "4i", 0.2334, 0, 0.6225], ["Ce", "2a", 0, 0, 0], ["Cl", "4i", 0.2629, 0, 0.0168], ["Cl", "4i", 0.4281, 0, 0.3738], ["Cl", "8j", 0.0647, 0.1919, 0.2566]], "relaxed_in": "r²SCAN+rVV10", "starting_structure": "a calculated one from the Alexandria database"}, "ground_state": {"method": "r²SCAN+rVV10", "program": "dft", "energy_above_hull_meV_per_atom": 50, "band_gap_eV": 1.47, "magnetic_order": "none"}, "notes_on_the_results": {"notes": ["With 2% less and more volume (steps of 0.02 in ln V), and the shape and atoms relaxed, the pressure changes by +0.15 and −0.10 GPa, which is a bulk modulus of 6.3 GPa. Each 1% of volume changes a by 1.07%, b by 0.16% and c by 0.00%, and the angles too.", "The r²SCAN+rVV10 gap changes by −21 meV when squeezed and by +24 meV when stretched, so dE/d ln V is 1.13 eV and dE/dP is −178.3 meV per GPa.", "The least direct gap changes by −20 meV when squeezed and by +24 meV when stretched, so its dE/d ln V is 1.10 eV and its dE/dP is −173.9 meV per GPa.", "A small strain leads to a lower energy, so the structure may be unstable, and these results are for it with its symmetry kept.", "The remaining notes are on the crystal's structure and ground state.", "The crystal's relaxation moved far from the starting structure."]}, "run_times": {"this_property": ["r²SCAN+rVV10 relaxation in a fixed cell, 9 runs (11 atoms, 147 k-points): from 17 s (1 step) to 36 s (5 steps) on 16 vCPUs (Intel Xeon), summing to 3.5 min.", "r²SCAN+rVV10 single point with band energies, 3 runs (11 atoms, 32 k-points, bands at 44 k-points): 7 to 14 s each on 16 vCPUs (Intel Xeon), summing to 29 s.", "Together these used 64 vCPU-minutes."]}}